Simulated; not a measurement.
{"formula": "MgFe4Sn6", "space_group": "I-42m", "property": "Mössbauer parameters", "of": {"nucleus": "119Sn"}, "method": {"name": "r²SCAN", "program": "dft", "known_error": "In our tests its isomer shifts missed 27 measured ones by 0.12 mm/s on average, and its splittings were typically a quarter off, and too large for tin(II)."}, "notes": ["The parameters are for atoms at rest. Velocities are for the γ ray of 23.87 keV. The splitting has the sign of eQVzz, for the excited level's tabulated quadrupole moment Q of −132 mb (Stone, IAEA, INDC(NDS)-0833, 2021). A site's number counts its element's sites in the structure's order.", "The hyperfine field rests on the calculated magnetic order, leaves out its orbital and dipolar parts, and isn't given as a value. At Sb in Pd₂MnSb it was 15% too large (Phys. Rev. C 13, OSTI 7362589).", "The isomer shift is against CaSnO₃ or SnO₂, from the density at the nucleus by a straight line that is fitted to the measured shifts of 27 sites. How well it ranks similar crystals hasn't been tested.", "Spin–orbit coupling is left out, which can move the gradients at and beside Sn. In our tests it moved some heavy elements' by next to nothing, and Bi's in Bi₂Se₃ by over half.", "The gradients are those of the magnetic state, whose order, uneven filling of the orbitals or slight distortion can give a site a gradient or an asymmetry that the structure's symmetry forbids.", "Where the asymmetry is near 1, the signs and Vzz's axis say little.", "A range runs over a site's atoms, which the magnetic state makes differ.", "The remaining notes are on the crystal's structure and ground state.", "r²SCAN puts the magnetic metals Cr, Fe and Co too low in energy beside many of their compounds, so one that has been made can seem unstable, most of all where that element is among its competing phases. r²SCAN puts grey tin, the reference for Sn, about 0.1 eV per atom too far below white tin, the metal (against the real difference in Mehl et al., arXiv:2010.07168). So a metal's formation energy can be about 0.1 eV too high for each Sn atom, as our fit to measured intermetallics also finds, with a wide scatter. That changes its energy above the hull only where elemental Sn is a competing phase.", "r²SCAN can give a metal moments that are too large, or that the real one lacks, and can choose the wrong order."], "caution": "The crystal's structure or ground state is in some doubt; see the notes after the results.", "structure": {"cell": {"a": 6.72, "c": 9.66}, "sites": [["Mg", "2a", 0, 0, 0], ["Fe", "8i", 0.1601, 0.1601, 0.4343], ["Sn", "4c", 0, 0.5, 0], ["Sn", "8i", 0.1689, 0.1689, 0.7244]], "relaxed_in": "r²SCAN", "starting_structure": "a calculated one from the Open Quantum Materials Database"}, "values": {"sites": {"Sn1": {"isomer_shift_mm_per_s": 2.05, "quadrupole_splitting_mm_per_s": 2.26, "Vzz_1e21_V_per_m2": -24.3, "asymmetry": 0.88, "Vzz_axis": "at right angles to c", "contact_hyperfine_field_T": null}, "Sn2": {"isomer_shift_mm_per_s": {"from": 2.12, "to": 2.16}, "quadrupole_splitting_mm_per_s": 1.77, "Vzz_1e21_V_per_m2": -21.2, "asymmetry": {"from": 0.15, "to": 0.17}, "Vzz_axis": "towards a neighbouring Fe", "contact_hyperfine_field_T": null}}, "mean_isomer_shift_mm_per_s": 2.11}, "ground_state": {"method": "r²SCAN", "program": "dft", "energy_above_hull_meV_per_atom": 172, "magnetic_order": "antiferromagnetic"}, "notes_on_the_results": {"notes": ["At Sn1 the calculation gives a contact hyperfine field of zero.", "At Sn2 the calculation gives a contact hyperfine field of size 3.7 to 17.1 T.", "By Löwdin's projections, Sn1's valence shell holds 1.54 s and 2.87 p electrons, of which the p orbital along the axis of Vzz holds 1.07 electrons, and the two across it 0.90 each on average; Sn2's valence shell holds 1.58 s and 2.81 p electrons, of which the p orbital along the axis of Vzz holds 1.10 electrons, and the two across it 0.86 each on average. These counts move charge from anions to cations, so they compare only between sites with like neighbours, and to about 0.03 electron. In our tests such counts followed large changes of a gradient, but not always those of about 10%. In a few test crystals an s electron was worth about +3.6 mm/s of shift, and a p electron −0.4.", "The remaining notes are on the crystal's structure and ground state.", "In its magnetic order, a distortion strains the crystal by up to 0.3% and shifts atoms by up to 0.02 Å, which is averaged out in the structure that is given."]}, "run_times": {"this_property": ["r²SCAN single point with electric field gradients, 2 runs (22 atoms, spin-polarised): 1.8 min (216 k-points) and 3.8 min (500 k-points) on 16 vCPUs.", "r²SCAN single point (22 atoms, 216 k-points, spin-polarised): 2.0 min on 16 vCPUs (AMD EPYC).", "Together these used 2.0 vCPU-hours."]}}